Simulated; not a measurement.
{"formula": "CuZn2In", "space_group": "P2_1/m", "property": "optical response and colour of a metal", "method": {"name": "r²SCAN", "program": "dft", "known_error": "In our tests on 21 metals, its reflectance near 633 nm missed the measured one by 4 percentage points in the median, but by 19 to 28 in copper, TiN and AuAl₂, and in an earlier test by 38 in VN."}, "notes": ["The spectrum is that of independent particles, without local fields or spin–orbit coupling. The free electrons' damping isn't calculated, but taken as 0.1 eV. The transitions between bands are smeared by 0.1 eV, and their lifetimes, which would smooth peaks and dips, are left out.", "A reflectance is a flat surface's at normal incidence, and the colour is that of its mirror reflection in daylight. They and ε are means over polarisations. The film is free-standing and has that mean ε, and the sunlight is AM1.5G. The sphere is far smaller than the wavelength, and a value for a range is a mean over photon energy. The dip is the lowest clear local minimum from 390 to 750 nm, and its place is only rough.", "r²SCAN puts the filled d bands of Cu too high, so any transitions from them begin too low, in a true metal by some tenths of an eV.", "The lowest plasmon is taken as the first energy at which ε₁ rises through zero with an ε₂ under 2, or under 5 if that zero is sharp. The strongest peak of energy loss can lie far higher. Over 8 eV ε₁ often grazes zero, so the plasmon can be many eV wide, and another zero could have counted. Its energy hasn't been tested against measurement."], "structure": {"cell": {"a": 4.019, "b": 7.46, "c": 4.766, "beta": 113.86}, "sites": [["Cu", "2e", 0.235, 0.25, 0.4736], ["Zn", "4f", 0.3517, 0.5587, 0.7046], ["In", "2e", 0.9364, 0.25, 0.8827]], "relaxed_in": "r²SCAN", "starting_structure": "a calculated one from the Alexandria database"}, "values": {"unscreened_plasma_energy_of_free_electrons_eV": 7.67, "least_unscreened_plasma_energy_over_polarisations_eV": 6.74, "polarisation_of_plasmon_and_onset": "in the direction in which the crystal conducts best", "lowest_plasmon_eV": 11.96, "interband_onset_eV": null, "reflectance_percent": {"450 nm": 82, "550 nm": 83, "633 nm": 79, "650 nm": 79}, "permittivity_at_633_nm": {"ε1": -29, "ε2": 31}, "dip_in_reflectance": {"wavelength_nm": 670, "reflectance_percent": 78}, "interband_ε2": {"0.5 eV": 111, "0.75 eV": 92, "1 eV": 59, "1.25 eV": 55, "1.5 eV": 39, "2 eV": 29, "3 eV": 7.8, "5 eV": 3.1}, "plasmonic_quality_−ε1/ε2_at_633_nm": 0.95, "colour_CIELAB": {"L*": 93, "a*": -1, "b*": 0, "C*": 1}, "sunlight_absorbed_by_an_opaque_piece_percent": 18, "daylight_through_a_10_nm_film_percent": 12, "width_of_hyperbolic_range_eV": 0.0, "absorption_of_a_small_sphere_in_water_um2_per_um3": {"400 to 700 nm": 6.5, "700 to 1350 nm": 1.9}, "mean_interband_ε2_from_800_to_2500_nm": 68}, "ground_state": {"method": "r²SCAN", "program": "dft", "energy_above_hull_meV_per_atom": 111, "magnetic_order": "none"}, "notes_on_the_results": {"notes": ["The free electrons' plasma energy is 7.67 eV (8.8 at 8° from a, 7.4 nearly perpendicular to the ab plane and 6.7 along b). The plasmon is given for light polarised in the direction in which the crystal conducts best. With the transitions between bands, the lowest plasmon lies at 11.96 eV, where that polarisation's ε₁ rises through zero and ε₂, with the free electrons' part, is 0.70.", "For light polarised in the direction in which the crystal conducts best, the ε₂ of the transitions between bands is already over 1 at 0.3 eV, the lowest energy that is looked at, so no onset is given. A clear window, in which it stays under 1 just above the plasmon, is looked for only where the plasmon lies under 5 eV.", "At 633 nm, by axis, ε is −42 + 23i nearly perpendicular to the ab plane, −23 + 46i along b and −23 + 25i at 4° from a. Depending on the polarisation, the reflectance runs from 75 to 87%, a contrast of 12 points.", "The absorption of a small sphere of it in water has no strong, clear peak between 0.5 and 5 eV, but rises to 123 μm² per μm³ by 5 eV. The sphere's plasmon needs ε₁ near −3.5 and a small ε₂."]}, "run_times": {"this_property": ["r²SCAN single point with independent-particle optics (8 atoms, 450 k-points, 98 bands, k·p interpolation between the k-points): 5.0 min on 4 vCPUs (Intel Xeon)."]}}